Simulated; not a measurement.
{"series": "Ions by the loss of CO from Ru(CO)2X, in the gas", "what_changes": "the ligand X", "about": "These values are gathered from the members' own records, and the series may have further members that aren't given here. A pair of members is compared in the methods that have both. The methods disagree on it if two put it in opposite orders, each by more than any stated margin, and it's otherwise too close to tell if one is within that margin. Signs are counted likewise. A percentage is null where the mean size is within the margin. Agreement between methods doesn't show that they're right.", "quantities": [{"quantity": "the threshold at 0 K of dissociative ionisation, in eV", "methods_and_checks": ["A threshold is the least energy that an electron has to bring for the parts at rest, with no barrier or resonance calculated, and a negative one means that the step gives out energy. Single points in PySCF, in a triple-zeta basis with diffuse functions (quadruple zeta for CCSD(T)), on ωB97X-D3(BJ) structures, with a shared spin–orbit shift and, unless the value is vertical, zero-point energy. A member may never have been made. Each ion has the lowest form that any start reached. Other isomers weren't searched for, and may lie lower. The check that follows covers only the members that are marked as within it. On 16 measured thresholds of dissociative ionisation (of halomethanes, three hydrides and three carbonyls), ωB97M-V is off by a mean of 0.25 eV (2.1%), which passes the limit of 3% that was set beforehand, as do its trends."], "members": [{"member": "e⁻ + RuCp(CO)2 → RuCp(CO)⁺ + CO + 2 e⁻ (X = Cp)", "note": "ωB97M-V lies 0.36 eV outside the other functionals' range for this value, so the main value is unsure. In smaller compounds of transition metals where it did so, CCSD(T) usually lay towards the others.", "ωB97M-V": 8.51, "PBE0-D3(BJ)": 8.94, "r²SCAN-D4": 9.19, "B2GP-PLYP-D3(BJ)": 8.88}, {"member": "e⁻ + Ru(EtCp)(CO)2 → Ru(EtCp)(CO)⁺ + CO + 2 e⁻ (X = EtCp, ethylcyclopentadienyl)", "note": "ωB97M-V lies 0.34 eV outside the other functionals' range for this value, so the main value is unsure. In smaller compounds of transition metals where it did so, CCSD(T) usually lay towards the others.", "ωB97M-V": 8.32, "PBE0-D3(BJ)": 8.72, "r²SCAN-D4": 8.95, "B2GP-PLYP-D3(BJ)": 8.66}, {"member": "e⁻ + Ru(allyl)(CO)2 → Ru(allyl)(CO)⁺ + CO + 2 e⁻ (X = allyl, allyl)", "ωB97M-V": 8.87, "PBE0-D3(BJ)": 9.19, "r²SCAN-D4": 9.32, "B2GP-PLYP-D3(BJ)": 9.12, "CCSD(T)": 8.93}, {"member": "e⁻ + RuH(CO)2 → RuH(CO)⁺ + CO + 2 e⁻ (X = H)", "ωB97M-V": 9.42, "PBE0-D3(BJ)": 9.8, "r²SCAN-D4": 10.05, "B2GP-PLYP-D3(BJ)": 9.87, "CCSD(T)": 9.63}, {"member": "e⁻ + RuMe(CO)2 → RuMe(CO)⁺ + CO + 2 e⁻ (X = Me)", "ωB97M-V": 8.94, "PBE0-D3(BJ)": 9.28, "r²SCAN-D4": 9.5, "B2GP-PLYP-D3(BJ)": 9.38, "CCSD(T)": 9.15}, {"member": "e⁻ + RuEt(CO)2 → RuEt(CO)⁺ (rearranged) + CO + 2 e⁻ (X = Et)", "note": "RuEt(CO)2 has 1 further Ru–H contact at a bonding distance (1.87 Å). RuEt(CO)⁺ has 1 stretched or broken C–H bond (2.14 Å). So this value isn't comparable with an intact ion's. The triplet of RuEt(CO)⁺ lies too close to its singlet to be sure of its spin.", "ωB97M-V": 8.67, "PBE0-D3(BJ)": 9.05, "r²SCAN-D4": 9.08, "B2GP-PLYP-D3(BJ)": 8.94, "CCSD(T)": 8.72}, {"member": "e⁻ + RuF(CO)2 → RuF(CO)⁺ + CO + 2 e⁻ (X = F)", "note": "ωB97M-V is 0.42 eV from CCSD(T) for this value, so the main value is unsure. The quintet of RuF(CO)⁺ lies too close to its triplet to be sure of its spin.", "ωB97M-V": 10.63, "PBE0-D3(BJ)": 11.15, "r²SCAN-D4": 11.43, "B2GP-PLYP-D3(BJ)": 11.32, "CCSD(T)": 11.06}, {"member": "e⁻ + RuI(CO)2 → RuI(CO)⁺ + CO + 2 e⁻ (X = I)", "ωB97M-V": 10.06, "PBE0-D3(BJ)": 10.36, "r²SCAN-D4": 10.54, "B2GP-PLYP-D3(BJ)": 10.45, "CCSD(T)": 10.19}, {"member": "e⁻ + Ru(acac)(CO)2 → Ru(acac)(CO)⁺ + CO + 2 e⁻ (X = acac, acetylacetonato)", "note": "ωB97M-V lies 0.35 eV outside the other functionals' range for this value, so the main value is unsure. In smaller compounds of transition metals where it did so, CCSD(T) usually lay towards the others.", "ωB97M-V": 9.22, "PBE0-D3(BJ)": 9.57, "r²SCAN-D4": 9.7, "B2GP-PLYP-D3(BJ)": 9.74}, {"member": "e⁻ + Ru(Me-amd)(CO)2 → Ru(Me-amd)(CO)⁺ + CO + 2 e⁻ (X = Me-amd, N,N'-dimethylacetamidinato)", "note": "ωB97M-V lies 0.30 eV outside the other functionals' range for this value, so the main value is unsure. In smaller compounds of transition metals where it did so, CCSD(T) usually lay towards the others.", "ωB97M-V": 8.57, "PBE0-D3(BJ)": 8.87, "r²SCAN-D4": 9.03, "B2GP-PLYP-D3(BJ)": 9.05}], "agreement": {"margin": 0.05, "all methods": {"on_each_member's_sign": {"agree": 10, "disagree": 0}, "on_each_pair's_order": {"agree": 42, "disagree": 3}}, "PBE0-D3(BJ) against ωB97M-V": {"on_each_member's_sign": {"agree": 10, "disagree": 0}, "on_each_pair's_order": {"agree": 44, "disagree": 1}, "mean_difference": 0.372, "mean_absolute_difference_as_percent_of_the_mean_size": 4.1, "mean_absolute_difference_in_changes_between_members_as_percent_of_their_mean_size": 9.1}, "r²SCAN-D4 against ωB97M-V": {"on_each_member's_sign": {"agree": 10, "disagree": 0}, "on_each_pair's_order": {"agree": 42, "disagree": 2, "too_close_to_tell": 1}, "mean_difference": 0.558, "mean_absolute_difference_as_percent_of_the_mean_size": 6.1, "mean_absolute_difference_in_changes_between_members_as_percent_of_their_mean_size": 17.3}, "B2GP-PLYP-D3(BJ) against ωB97M-V": {"on_each_member's_sign": {"agree": 10, "disagree": 0}, "on_each_pair's_order": {"agree": 44, "disagree": 1}, "mean_difference": 0.42, "mean_absolute_difference_as_percent_of_the_mean_size": 4.6, "mean_absolute_difference_in_changes_between_members_as_percent_of_their_mean_size": 17.8}, "CCSD(T) against ωB97M-V": {"on_each_member's_sign": {"agree": 6, "disagree": 0}, "on_each_pair's_order": {"agree": 15, "disagree": 0}, "mean_difference": 0.182, "mean_absolute_difference_as_percent_of_the_mean_size": 1.9, "mean_absolute_difference_in_changes_between_members_as_percent_of_their_mean_size": 17.5}}}, {"quantity": "the threshold at 0 K of dissociative attachment, with the electron on what remains, in eV", "methods_and_checks": ["A threshold is the least energy that an electron has to bring for the parts at rest, with no barrier or resonance calculated, and a negative one means that the step gives out energy. Single points in PySCF, in a triple-zeta basis with diffuse functions (quadruple zeta for CCSD(T)), on ωB97X-D3(BJ) structures, with a shared spin–orbit shift and, unless the value is vertical, zero-point energy. A member may never have been made. Each ion has the lowest form that any start reached. Other isomers weren't searched for, and may lie lower. Thresholds of attachment aren't checked against measurements."], "members": [{"member": "e⁻ + RuCp(CO)2 → RuCp(CO)⁻ + CO (X = Cp)", "ωB97M-V": 1.03, "PBE0-D3(BJ)": 1.24, "r²SCAN-D4": 1.27, "B2GP-PLYP-D3(BJ)": 1.12}, {"member": "e⁻ + Ru(EtCp)(CO)2 → Ru(EtCp)(CO)⁻ + CO (X = EtCp, ethylcyclopentadienyl)", "ωB97M-V": 1.05, "PBE0-D3(BJ)": 1.26, "r²SCAN-D4": 1.29, "B2GP-PLYP-D3(BJ)": 1.14}, {"member": "e⁻ + Ru(allyl)(CO)2 → Ru(allyl)(CO)⁻ + CO (X = allyl, allyl)", "note": "The triplet of Ru(allyl)(CO)⁻ lies too close to its singlet to be sure of its spin.", "ωB97M-V": 1.08, "PBE0-D3(BJ)": 1.24, "r²SCAN-D4": 1.23, "B2GP-PLYP-D3(BJ)": 0.74, "CCSD(T)": 0.75}, {"member": "e⁻ + RuH(CO)2 → RuH(CO)⁻ + CO (X = H)", "note": "The methods disagree on the spin of RuH(CO)⁻: the singlet is lower in r²SCAN-D4, by up to 0.35 eV. The relaxed RuH(CO)⁻ is taken as the triplet in every method. In the reference determinant of B2GP-PLYP-D3(BJ), RuH(CO)⁻ is a mixture of spins (⟨S²⟩ is 2.17, against 2.00 for a pure triplet), which makes B2GP-PLYP-D3(BJ) less sure.", "ωB97M-V": 0.53, "PBE0-D3(BJ)": 0.91, "r²SCAN-D4": 1.21, "B2GP-PLYP-D3(BJ)": 0.67, "CCSD(T)": 0.46}, {"member": "e⁻ + RuMe(CO)2 → RuMe(CO)⁻ + CO (X = Me)", "note": "The methods disagree on the spin of RuMe(CO)⁻: the singlet is lower in B2GP-PLYP-D3(BJ), by up to 0.23 eV. The relaxed RuMe(CO)⁻ is taken as the triplet in every method.", "ωB97M-V": 0.42, "PBE0-D3(BJ)": 0.65, "r²SCAN-D4": 0.79, "B2GP-PLYP-D3(BJ)": 0.51, "CCSD(T)": 0.35}, {"member": "e⁻ + RuEt(CO)2 → RuEt(CO)⁻ + CO (X = Et)", "note": "RuEt(CO)2 has 1 further Ru–H contact at a bonding distance (1.87 Å). ωB97M-V is 0.38 eV from CCSD(T) for this value, so the main value is unsure. The triplet of RuEt(CO)⁻ lies too close to its singlet to be sure of its spin.", "ωB97M-V": 1.04, "PBE0-D3(BJ)": 1.25, "r²SCAN-D4": 1.21, "B2GP-PLYP-D3(BJ)": 0.67, "CCSD(T)": 0.66}, {"member": "e⁻ + RuF(CO)2 → RuF(CO)⁻ + CO (X = F)", "ωB97M-V": -0.12, "PBE0-D3(BJ)": 0.15, "r²SCAN-D4": 0.3, "B2GP-PLYP-D3(BJ)": -0.02, "CCSD(T)": -0.13}, {"member": "e⁻ + RuI(CO)2 → RuI(CO)⁻ + CO (X = I)", "ωB97M-V": -0.63, "PBE0-D3(BJ)": -0.33, "r²SCAN-D4": -0.18, "B2GP-PLYP-D3(BJ)": -0.47, "CCSD(T)": -0.58}, {"member": "e⁻ + Ru(acac)(CO)2 → Ru(acac)(CO)⁻ + CO (X = acac, acetylacetonato)", "note": "The singlet of Ru(acac)(CO)⁻ lies too close to its triplet to be sure of its spin.", "ωB97M-V": 1.0, "PBE0-D3(BJ)": 1.27, "r²SCAN-D4": 1.31, "B2GP-PLYP-D3(BJ)": 1.09}, {"member": "e⁻ + Ru(Me-amd)(CO)2 → Ru(Me-amd)(CO)⁻ + CO (X = Me-amd, N,N'-dimethylacetamidinato)", "ωB97M-V": 1.21, "PBE0-D3(BJ)": 1.49, "r²SCAN-D4": 1.5, "B2GP-PLYP-D3(BJ)": 1.33}], "agreement": {"margin": 0.05, "all methods": {"on_each_member's_sign": {"agree": 9, "disagree": 1}, "on_each_pair's_order": {"agree": 33, "disagree": 1, "too_close_to_tell": 11}}, "PBE0-D3(BJ) against ωB97M-V": {"on_each_member's_sign": {"agree": 9, "disagree": 1}, "on_each_pair's_order": {"agree": 35, "disagree": 0, "too_close_to_tell": 10}, "mean_difference": 0.252, "mean_absolute_difference_as_percent_of_the_mean_size": 31.1, "mean_absolute_difference_in_changes_between_members_as_percent_of_their_mean_size": 10.7}, "r²SCAN-D4 against ωB97M-V": {"on_each_member's_sign": {"agree": 9, "disagree": 1}, "on_each_pair's_order": {"agree": 33, "disagree": 1, "too_close_to_tell": 11}, "mean_difference": 0.332, "mean_absolute_difference_as_percent_of_the_mean_size": 40.9, "mean_absolute_difference_in_changes_between_members_as_percent_of_their_mean_size": 27.1}, "B2GP-PLYP-D3(BJ) against ωB97M-V": {"on_each_member's_sign": {"agree": 9, "disagree": 0, "too_close_to_tell": 1}, "on_each_pair's_order": {"agree": 34, "disagree": 1, "too_close_to_tell": 10}, "mean_difference": 0.017, "mean_absolute_difference_as_percent_of_the_mean_size": 19.6, "mean_absolute_difference_in_changes_between_members_as_percent_of_their_mean_size": 28.0}, "CCSD(T) against ωB97M-V": {"on_each_member's_sign": {"agree": 6, "disagree": 0}, "on_each_pair's_order": {"agree": 14, "disagree": 0, "too_close_to_tell": 1}, "mean_difference": -0.135, "mean_absolute_difference_as_percent_of_the_mean_size": 23.8, "mean_absolute_difference_in_changes_between_members_as_percent_of_their_mean_size": 25.6}}}]}